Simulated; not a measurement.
{"formula": "Sr5Zn2Sn", "space_group": "I4/mcm", "property": "orbital make-up of the electronic states", "method": {"name": "r²SCAN, with Löwdin's projections of the states", "program": "our DFT code", "known_error": "In our tests on 61 crystals, our DFT code and VASP agreed within 0.05 eV on a centre and 1 point on a share nine times in ten, but another choice of orbitals often changes a share by 10 to 60% of itself, and typically moves a centre by 0.1 eV, or by 0.3 for an early metal's d and 0.7 for a metal's p."}, "notes": ["Our DFT code projects the states on free atoms' orbitals, made orthogonal by Löwdin's method, and our own script averages over energy, so counts and shares are approximate.", "A shell's centre is the mean energy of the middle 80% of its filled states, over all its element's atoms, and its marks are the means around their 10% and 90% points. Its count includes its share of the bonds, so a formally empty shell has one too.", "In our tests against measurement (in arXiv:1505.05245 and arXiv:2007.11150), r²SCAN put the d states of Zn and Cd 1.6 to 3.2 eV too high.", "Energies are from the Fermi level, and states are counted down to −17 eV. A shell may have gaps between its marks, so its centre is a mean and needn't be a level. Weight in a distant band can pull a mark far out, and the centre too.", "Densities of states are of both spins, and are converged to about 5%, except beside narrow peaks and in dips. Those at the Fermi level are averaged over about 0.1 eV, so beside a steep edge they take in its tail.", "The rest of the states lies in shells that aren't named, such as most elements' outer s, or in no orbital, as between the atoms. Most metals' empty p shells aren't projected on, so their neighbours' counts and shares take in part of that weight.", "The empty d shell of Sr is projected on for the shares, and not for the counts.", "The d shell of Sr is wide enough to take in part of the neighbours' states, so its weight at the Fermi level can be too high.", "These states are calculated without spin–orbit coupling, which would split Sn 5p.", "The remaining notes are on the crystal's structure and ground state.", "r²SCAN can give a metal moments that are too large, or that the real one lacks, and can choose the wrong order."], "caution": "The crystal's structure or ground state is in some doubt; see the notes after the results.", "values": {"filled_shells": {"Zn 3d": {"electrons_per_atom": 10.0, "centre_eV": -7.25, "lower_mark_eV": -7.5, "upper_mark_eV": -7.0}, "Sn 5s": {"electrons_per_atom": 1.8, "centre_eV": -6.91, "lower_mark_eV": -7.1, "upper_mark_eV": -5.0}, "Sn 5p": {"electrons_per_atom": 4.4, "centre_eV": -1.44, "lower_mark_eV": -2.3, "upper_mark_eV": -0.5}}, "states_at_the_fermi_level_per_eV_per_atom": 0.74, "mean_states_per_eV_per_atom_in_ranges_from_the_fermi_level": {"−1.5 to 0 eV": 0.62, "−0.3 to 0 eV": 0.62, "0 to 0.3 eV": 0.69, "0 to 1.5 eV": 0.89}, "shares_at_the_fermi_level_percent": {"Sr 4d": 64, "Sn 5p": 7, "the rest": 29}, "states_at_the_fermi_level_per_eV_per_atom_of_its_element": {"Sr 4d": 0.76, "Zn 3d": 0.007, "Sn 5s": 0.014, "Sn 5p": 0.39}}, "structure": {"cell": {"a": 8.418, "c": 16.311}, "sites": [["Sr", "4c", 0, 0, 0], ["Sr", "16l", 0.1777, 0.6777, 0.1445], ["Zn", "8h", 0.395, 0.895, 0], ["Sn", "4a", 0, 0, 0.25]], "relaxed_in": "r²SCAN", "starting_structure": "a calculated one from the Alexandria database"}, "ground_state": {"method": "r²SCAN", "program": "our DFT code", "energy_above_hull_meV_per_atom": 19, "magnetic_order": "ferromagnetic"}, "notes_on_the_results": {"notes": ["Within 1.5 eV of the Fermi level the density of states, per eV and atom and averaged over about 0.1 eV, is highest (1.52) at +1.40 eV. Within 1.5 eV of the Fermi level it is lowest (0.39) at −0.30 eV.", "The remaining notes are on the crystal's structure and ground state.", "In its magnetic order, a distortion shifts atoms by up to 0.01 Å, which is averaged out in the structure that is given."]}, "run_times": {"this_property": ["Our DFT code, r²SCAN single point with density of states, 8 runs (16 atoms, 9×9×9 k-mesh for the density of states, spin-polarised): from 6.0 min (5×5×5 k-mesh) to 18 min (7×7×7 k-mesh) on 16 vCPUs (AMD EPYC), summing to 90 min.", "Of these, the runs added for the analysis of the shells (methods run: r²SCAN) used 12 vCPU-hours.", "Of these, the runs added for the analysis of the Fermi level (methods run: r²SCAN) used 12 vCPU-hours.", "A calculation may also rest on runs that weren't added for it."]}}